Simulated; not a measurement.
{"formula": "PrPt", "space_group": "Pnma", "property": "formation and cohesive energy", "units": {"formation energy": "eV per atom"}, "notes": ["These energies are for 0 K, without zero-point motion, and without spin–orbit coupling unless their method names it.", "The starting structure is a calculated one from the Materials Project, with 8 atoms in the primitive cell.", "Our PAW files hold the 4f electrons of Pr in the core, as those of a trivalent ion, so its 4f moments and levels are left out unless a method treats that shell by name.", "A method without structure_from relaxed the crystal itself. Its time sums all of its runs on this crystal, with any search of magnetic orders. A method with structure_from starts from that ground state, whose runs its time leaves out, and so does one with relaxed_again_from, which then relaxes the crystal by its own method. Runs on elements and free atoms, which many crystals share, are mostly left out too. Machines differ, so like runs' times can differ severalfold. K-points are counted before symmetry."], "calculated": {"learned potentials": [{"method": "MACE-MPA-0 (a learned potential that was trained on PBE), at its own relaxed structure and not DFT's", "program": "UPET 0.3.1; MACE 0.3.16; ASE 3.30", "values": {"formation energy": -1.118}, "vCPU_hours": 0.24, "longest_run": "The learned potentials MACE-MPA-0 and PET-OMat, relaxation in each (36 atoms): 41 s on 4 vCPUs (AMD EPYC)", "time_is_shared_with": ["PET-OMat"]}, {"method": "PET-OMat (a learned potential that was trained on PBE), at its own relaxed structure and not DFT's", "program": "UPET 0.3.1; MACE 0.3.16; ASE 3.30", "values": {"formation energy": -1.095}, "vCPU_hours": 0.24, "longest_run": "The learned potentials MACE-MPA-0 and PET-OMat, relaxation in each (36 atoms): 41 s on 4 vCPUs (AMD EPYC)", "time_is_shared_with": ["MACE-MPA-0"]}], "the local density approximation": [{"method": "LDA", "program": "our DFT code", "notes": ["Its PAW files were made for PBE, and in tests two programs' LDA formation energies typically differed by 0.01 eV per atom, and by 0.02 in oxides."], "values": {"formation energy": -1.056}, "vCPU_hours": 0.18, "longest_run": "Our DFT code, LDA relaxation (8 atoms, 200 k-points, 6 steps): 30 s on 4 vCPUs (AMD EPYC)"}], "GGAs": [{"method": "AM05", "program": "VASP 6.6.1", "values": {"formation energy": -1.026}}, {"method": "BLYP", "program": "our DFT code", "values": {"formation energy": -1.301}, "vCPU_hours": 0.2, "longest_run": "Our DFT code, BLYP relaxation (8 atoms, 200 k-points, 8 steps): 40 s on 4 vCPUs (AMD EPYC)"}, {"method": "PBE", "program": "VASP 6.6.1", "values": {"formation energy": -1.113}}, {"method": "PBE", "program": "our DFT code", "values": {"formation energy": -1.095}, "vCPU_hours": 0.16, "longest_run": "Our DFT code, PBE relaxation (8 atoms, 200 k-points, 5 steps): 26 s on 4 vCPUs (AMD EPYC)"}, {"method": "PBEsol", "program": "our DFT code", "values": {"formation energy": -1.041}, "vCPU_hours": 0.23, "longest_run": "Our DFT code, PBEsol relaxation (8 atoms, 200 k-points, 7 steps): 36 s on 4 vCPUs (AMD EPYC)"}, {"method": "PBEsol", "program": "VASP 6.6.1", "values": {"formation energy": -1.064}}, {"method": "revPBE", "program": "our DFT code", "values": {"formation energy": -1.103}, "vCPU_hours": 0.19, "longest_run": "Our DFT code, revPBE relaxation (8 atoms, 200 k-points, 6 steps): 33 s on 4 vCPUs (AMD EPYC)"}, {"method": "RPBE", "program": "our DFT code", "values": {"formation energy": -1.105}, "vCPU_hours": 0.17, "longest_run": "Our DFT code, RPBE relaxation (8 atoms, 200 k-points, 6 steps): 33 s on 4 vCPUs (AMD EPYC)"}], "GGAs with dispersion forces": [{"method": "BEEF-vdW", "program": "VASP 6.6.1", "values": {"formation energy": -1.129}, "notes_on_the_results": {"notes": ["Its formation energy is from double hcp Pr (space group P6_3/mmc) and fcc Pt (space group Fm-3m, ferromagnetic in BEEF-vdW, unlike the real metal)."]}}, {"method": "optB86b-vdW", "program": "VASP 6.6.1", "values": {"formation energy": -1.128}}, {"method": "optB88-vdW", "program": "VASP 6.6.1", "values": {"formation energy": -1.209}}, {"method": "PBE+D3", "program": "our DFT code", "values": {"formation energy": -1.038}, "vCPU_hours": 0.17, "longest_run": "Our DFT code, PBE+D3 relaxation (8 atoms, 200 k-points, 6 steps): 29 s on 4 vCPUs (AMD EPYC)"}, {"method": "rev-vdW-DF2", "program": "VASP 6.6.1", "values": {"formation energy": -1.137}}, {"method": "revPBE+D3", "program": "our DFT code", "values": {"formation energy": -0.977}, "vCPU_hours": 0.2, "longest_run": "Our DFT code, revPBE+D3 relaxation (8 atoms, 200 k-points, 6 steps): 31 s on 4 vCPUs (AMD EPYC)"}, {"method": "rVV10", "program": "VASP 6.6.1", "values": {"formation energy": -1.14}}, {"method": "vdW-DF-cx", "program": "VASP 6.6.1", "values": {"formation energy": -1.094}}, {"method": "vdW-DF2", "program": "VASP 6.6.1", "values": {"formation energy": -1.339}}, {"method": "vdW-DF3-opt2", "program": "VASP 6.6.1", "values": {"formation energy": -1.136}}, {"method": "BEEF-vdW, with its ensemble's spread", "program": "VASP 6.6.1", "relaxed_again_from": "r²SCAN", "uncertainty_of_the_calculation": {"formation energy": 0.17}, "values": {"formation energy": -1.129}}], "meta-GGAs": [{"method": "LAK", "program": "VASP 6.6.1", "values": {"formation energy": -1.249}, "notes_on_the_results": {"notes": ["Its formation energy is from double hcp Pr (space group P6_3/mmc, with weak antiferromagnetic 5d moments in LAK) and fcc Pt (space group Fm-3m, ferromagnetic in LAK, unlike the real metal)."]}}, {"method": "MS2", "program": "VASP 6.6.1", "values": {"formation energy": -1.04}}, {"method": "OFR2", "program": "VASP 6.6.1", "notes": ["In our tests this functional took one or more elements, which it isn't run on, to energies that seem too low by over 0.1 eV per atom. A compound could do the same."], "values": {"formation energy": -1.176}}, {"method": "revTPSS", "program": "VASP 6.6.1", "notes": ["In our tests this functional took one or more elements, which it isn't run on, to energies that seem too low by over 0.1 eV per atom. A compound could do the same."], "values": {"formation energy": -0.989}}, {"method": "r²SCAN", "program": "our DFT code", "values": {"formation energy": -1.211}}, {"method": "r²SCAN", "program": "VASP 6.6.1", "values": {"formation energy": -1.229}}, {"method": "r²SCAN+D3", "program": "our DFT code", "values": {"formation energy": -1.186}, "vCPU_hours": 0.17, "longest_run": "Our DFT code, r²SCAN+D3 single point (8 atoms, 480 k-points): 17 s on 4 vCPUs (AMD EPYC)"}, {"method": "r²SCAN+D4", "program": "our DFT code", "values": {"formation energy": -1.193}, "vCPU_hours": 0.17, "longest_run": "Our DFT code, r²SCAN+D4 single point (8 atoms, 160 k-points, spin-polarised, light settings): 13 s on 4 vCPUs (AMD EPYC)"}, {"method": "r²SCAN+rVV10", "program": "our DFT code", "values": {"formation energy": -1.18}}, {"method": "r²SCAN-L", "program": "VASP 6.6.1", "notes": ["In our tests this functional took one or more elements, which it isn't run on, to energies that seem too low by over 0.1 eV per atom. A compound could do the same."], "values": {"formation energy": -1.219}}, {"method": "SCAN", "program": "VASP 6.6.1", "values": {"formation energy": -1.334}, "notes_on_the_results": {"notes": ["Its formation energy is from double hcp Pr (space group P6_3/mmc) and fcc Pt (space group Fm-3m, ferromagnetic in SCAN, unlike the real metal)."]}}, {"method": "r²SCAN+rVV10, corrected for spin–orbit coupling", "program": "our DFT code", "structure_from": "r²SCAN+rVV10", "spin_orbit_shift_from": {"formation energy": "r²SCAN+SOC in VASP"}, "values": {"formation energy": -1.162}}, {"method": "r²SCAN, corrected for spin–orbit coupling", "program": "our DFT code", "structure_from": "r²SCAN", "spin_orbit_shift_from": {"formation energy": "r²SCAN+SOC in VASP"}, "values": {"formation energy": -1.192}}], "hybrid functionals": [{"method": "B3LYP", "program": "our DFT code", "values": {"formation energy": -1.419}, "vCPU_hours": 5.7, "longest_run": "Our DFT code, B3LYP relaxation (8 atoms, 90 k-points, 7 steps): 10 min on 16 vCPUs (AMD EPYC)", "notes_on_the_results": {"notes": ["Its formation energy is from double hcp Pr (space group P6_3/mmc) and fcc Pt (space group Fm-3m, ferromagnetic in the lowest state that our search found in B3LYP, unlike the real metal)."]}}, {"method": "HSE06", "program": "our DFT code", "values": {"formation energy": -1.224}, "vCPU_hours": 6.6, "longest_run": "Our DFT code, HSE06 relaxation (8 atoms, 90 k-points, 7 steps): 14 min on 16 vCPUs (Intel Xeon)", "notes_on_the_results": {"notes": ["Its formation energy is from double hcp Pr (space group P6_3/mmc) and fcc Pt (space group Fm-3m, ferromagnetic in the lowest state that our search found in HSE06, unlike the real metal; the moments lower it by about 40 meV per atom)."]}}, {"method": "HSE06+D3", "program": "our DFT code", "values": {"formation energy": -1.179}, "vCPU_hours": 3.6, "longest_run": "Our DFT code, HSE06+D3 relaxation (8 atoms, 90 k-points, 7 steps): 5.8 min on 16 vCPUs (AMD EPYC)", "notes_on_the_results": {"notes": ["Its formation energy is from double hcp Pr (space group P6_3/mmc) and fcc Pt (space group Fm-3m, ferromagnetic in the lowest state that our search found in HSE06+D3, unlike the real metal; the moments lower it by about 40 meV per atom)."]}}, {"method": "HSEsol", "program": "our DFT code", "values": {"formation energy": -1.198}, "vCPU_hours": 4.1, "longest_run": "Our DFT code, HSEsol relaxation (8 atoms, 90 k-points, 6 steps): 5.7 min on 16 vCPUs (AMD EPYC)", "notes_on_the_results": {"notes": ["Its formation energy is from double hcp Pr (space group P6_3/mmc) and fcc Pt (space group Fm-3m, ferromagnetic in the lowest state that our search found in HSEsol, unlike the real metal)."]}}, {"method": "PBE0", "program": "our DFT code", "values": {"formation energy": -1.247}, "vCPU_hours": 8.7, "longest_run": "Our DFT code, PBE0 relaxation (8 atoms, 90 k-points, 5 steps): 11 min on 16 vCPUs (Intel Xeon)", "notes_on_the_results": {"notes": ["Its formation energy is from double hcp Pr (space group P6_3/mmc; another order or stacking of that metal may lie slightly lower) and fcc Pt (space group Fm-3m, ferromagnetic in the lowest state that our search found in PBE0, unlike the real metal)."]}}, {"method": "r²SCANh", "program": "our DFT code", "values": {"formation energy": -1.27}, "vCPU_hours": 3.8, "longest_run": "Our DFT code, r²SCANh relaxation (8 atoms, 90 k-points, 5 steps): 4.3 min on 16 vCPUs (AMD EPYC)", "notes_on_the_results": {"notes": ["Its formation energy is from double hcp Pr (space group P6_3/mmc) and fcc Pt (space group Fm-3m, ferromagnetic in the lowest state that our search found in r²SCANh, unlike the real metal)."]}}, {"method": "HSE06, corrected for spin–orbit coupling", "program": "our DFT code", "structure_from": "HSE06", "spin_orbit_shift_from": {"formation energy": "r²SCAN+SOC in VASP"}, "values": {"formation energy": -1.205}, "notes_on_the_results": {"notes": ["Its formation energy is from double hcp Pr (space group P6_3/mmc) and fcc Pt (space group Fm-3m, ferromagnetic in the lowest state that our search found in HSE06, unlike the real metal; the moments lower it by about 40 meV per atom)."]}}], "the RPA": [{"method": "RPA", "program": "VASP 6.6.1", "structure_from": "r²SCAN", "uncertainty_of_the_calculation": {"formation energy": 0.21}, "notes": ["The RPA's orbitals, r²SCAN's and not PBEsol's, were chosen here partly because they matched measured energies and volumes slightly better, in tests that may have included this crystal."], "values": {"formation energy": -1.1}, "notes_on_the_results": {"notes": ["Pr to Sm are taken as trivalent, with the 4f shell frozen, and the error has a rough allowance for their atomic datasets. In our tests the RPA missed six of their compounds' measured formation enthalpies by 0.04 to 0.22 eV per atom, and r²SCAN by 0.05 to 0.14. Both can bind a compound in which Pr isn't trivalent far too weakly."]}}]}, "without_a_value": [{"methods": ["HSE06 in VASP"], "why": "Our set-up doesn't run it."}, {"methods": ["r²SCAN in ABINIT"], "why": "Our set-up doesn't run it."}, {"methods": ["AFQMC on cohesion, on r²SCAN in our DFT code"], "why": "Our set-up doesn't run it: AFQMC isn't set up for Pr, for want of an atomic dataset with which its Hartree–Fock and RPA parts are known to be sound."}, {"methods": ["diffusion Monte Carlo on cohesion, on r²SCAN in our DFT code"], "why": "Our set-up doesn't run it: This tool has no energy for a free atom of Pr."}]}